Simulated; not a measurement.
{"formula": "NaSbS2", "space_group": "C2/c", "property": "relaxed structure and ground state", "method": {"name": "PBE0", "program": "dft", "in_general": "The crystal is relaxed with density functional theory in a plane-wave PAW code, using PBE0, a hybrid functional with a quarter of exact exchange, with spin. DFT starts from a learned potential's guess (PET-MAD or PET-OMat) where that lies near the starting structure, and from the starting structure too where the guess goes far. A few collinear magnetic orders are tried wherever a moment survives, and the relaxation keeps the starting symmetry unless such an order lowers it. All this is at 0 K, for perfectly ordered crystals, without zero-point energy, spin–orbit coupling, a Hubbard U or long-range dispersion forces. Here r²SCAN relaxes each crystal first and searches its magnetic orders. PBE0 then relaxes it again on a coarser k-mesh, and its energy is corrected to the usual mesh by the change that r²SCAN shows between the two. In HSE06, where we tested it, that leaves an error of about 2 meV per atom in an insulator, and up to 20 in a metal. Where both functionals give a crystal no moments and a gap of over 0.15 eV, and r²SCAN shows that the coarser mesh displaces its structure, that is corrected in the same way.", "caveats": ["It was published in P-1, but has C2/c within 0.1 Å."]}, "values": {"volume_Å3_per_atom": 24.62, "density_g_per_cm3": 3.52, "formation_energy_eV_per_atom": -0.748, "band_gap_eV": 2.31, "least_direct_gap_eV": 2.31, "magnetic_order": "none"}, "structure": {"cell": {"a": 8.309, "b": 8.405, "c": 6.838, "beta": 124.42}, "sites": [["Na", "4e", 0, 0.1345, 0.25], ["Sb", "4e", 0, 0.6003, 0.25], ["S", "8f", 0.2186, 0.4138, 0.2388]], "relaxed_in": "PBE0", "starting_structure": "a measured one from the Crystallography Open Database", "before_relaxation": {"space_group": "P-1", "cell": {"a": 5.825, "b": 5.828, "c": 6.833, "alpha": 113.46, "beta": 113.48, "gamma": 90.07}, "sites": [["Na", "2i", 0.1338, 0.3684, 0.2495], ["Sb", "2i", 0.3972, 0.1027, 0.75], ["S", "2i", 0.1907, 0.8681, 0.2594], ["S", "2i", 0.3681, 0.6909, 0.7601]]}}, "measured": ["Measured at an unlisted temperature, in space group P-1: a = 5.825 Å, b = 5.828 Å, c = 6.833 Å, α = 113.46°, β = 113.48° and γ = 90.07° (Zhurnal Strukturnoi Khimii 20, 148, 1979; COD 1530128). The relaxed volume is 2.8% larger. The relaxed crystal is more symmetric than the measured one: its cell's shape differs by strains of up to 1.0%, and its atoms are displaced by up to 0.03 Å."], "notes_on_the_results": {"notes": ["Relaxed NaSbS₂: space group C2/c, 8 atoms in the primitive cell, 24.62 Å³ per atom, 3.52 g/cm³", "The crystal began in space group P-1 with 8 atoms in the primitive cell, and ended within 0.03 Å of this higher symmetry.", "Neighbours: Na has 6 S (2 at 2.93, 2 at 2.95 and 2 at 3.00 Å) [NaS₆ octahedron, angles 77 to 102°]. Sb has 4 S (2 at 2.43 and 2 at 2.76 Å, the nearest two 100° apart) [SbS₄, with angles of 86, 91, 100 and 175°]. S has 2 Sb at 2.43 and 2.76 Å and 3 Na (1 at 2.93, 1 at 2.95 and 1 at 3.00 Å). The shortest Sb–Sb distance is 3.81 Å and Na–Sb 3.92 Å.", "Formation energy: −0.748 eV per atom, from bcc Na (space group Im-3m), rhombohedral Sb (space group R-3m) and orthorhombic S₈ (space group Fddd).", "Magnetism: no moments.", "r²SCAN had relaxed the crystal to 24.36 Å³ per atom.", "The first relaxation, in r²SCAN, removed the written distortion, so PBE0 began without it.", "Band gap (PBE0): 2.31 eV, direct, at the zone-boundary point k = (0, 1, 0). On this structure r²SCAN's gap is 1.31 eV, from the zone-boundary point k = (0, 1, 0) to a point near k = (0.95, 0, −0.56), and its least direct gap is 1.33 eV. Here k is in the reciprocal axes of the conventional cell."]}, "run_times": {"this_calculation": ["r²SCAN single point, 2 runs (8 atoms): 5 s (36 k-points) and 23 s (4×4×4 k-mesh, spin-polarised) on 4 vCPUs.", "r²SCAN single point (8 atoms, 288 k-points): 11 s on 16 vCPUs (AMD EPYC).", "r²SCAN relaxation, 2 runs (8 atoms, 9 steps): 11 s (4×4×4 k-mesh) and 2.1 min (240 k-points) on 4 vCPUs (AMD EPYC).", "PBE0 relaxation (8 atoms, 36 k-points, 6 steps): 41 s on 16 vCPUs (AMD EPYC).", "r²SCAN single point with band energies (8 atoms, 4×4×4 k-mesh, bands at 197 k-points): 10 s on 16 vCPUs (AMD EPYC).", "r²SCAN single point with band energies, 4 runs (8 atoms, 4×4×4 k-mesh): from 7 s (bands at 10 k-points) to 14 s (bands at 15 k-points) on 4 vCPUs, summing to 41 s.", "PBE0 single point with band energies (8 atoms, 100 k-points, bands at 2 k-points): 33 s on 16 vCPUs (AMD EPYC).", "Together these used 39 vCPU-minutes."]}}